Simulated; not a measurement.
{"material": "Fd-3m ScNi₂(111) on Pmmn CuTe(001)", "family": "joints between two conductors", "design": {"substrate": "CuTe", "film": "ScNi2", "fit": 1}, "method": "One abrupt interface between two stoichiometric slabs in vacuum, at 0 K, with the film strained to the substrate. Indices are on the axes of each space group's standard setting. Each crystal was relaxed beforehand in r²SCAN+rVV10 in VASP. The learned potential PET-MAD ranked its faces and endings, and with D3 chose the arrangement, and but for magnetic metals and some other magnets set the film's thinning and inner displacements and each slab's far face, which DFT holds as they are. r²SCAN+rVV10 in our DFT code (PAW, 480 eV, dipole correction) relaxed up to 6 Å on each side of the interface, and the same atoms of each slab alone, for up to three pairs of endings. The values are those of the pair with the highest work of separation less the cost of its two cuts, which is the potential's less what the bare slabs gain in DFT.", "check_against_measurements": {"summary": "The works were compared with published values for 30 pairs. The 6 pairs of solid elements, whose values rest on estimated surface energies, were 0.27 J/m² off (root mean square), but the 24 of a metal on a carbide, nitride or boride, mostly measured as liquid drops and then raised by 28% (the median by which the solid metals' calculated surface energies exceed their liquids' measured surface tensions), were 1.3 J/m² too high on average, and their differences hardly beat predicting none (1.15 against 1.26 J/m²). The work functions of 41 faces, nearly all of elements, were 0.31 eV off, and 0.11 eV too low on average. Works between other compounds, and the distance, are unchecked. About a fifth of the library was added after this comparison: most of its magnets, ordered alloys and semimetals, every crystal of over 24 atoms, and those with Pr, Nd or a noble gas.", "properties": {"work of separation": {"bar": "missed, with an error in a change of 1.18 J/m², against a bar of 0.45 and 1.44 for predicting no change", "least_change_taken_as_resolved": "1.45 J/m²"}, "contact potential": {"bar": "missed, with an error in a change of 0.41 eV, against a bar of 0.30 and 0.82 for predicting no change", "least_change_taken_as_resolved": "0.45 eV"}}}, "warnings": ["Nothing tests how far the two crystals would react in time, or whether this interface could be grown. Other faces, endings or oxygen contents can give very different values."], "caution": "Some of these results are doubtful; see the notes after them.", "substrate": {"formula": "CuTe", "space_group": "Pmmn", "lattice_lengths_A": [3.195, 3.984, 7.101], "face": "(001)", "cells_in_the_ending": 1, "outer_planes_before_relaxing": "Te, Cu at 1.7 Å, Cu at 2.2 Å", "on_the_relaxed_bare_face": "each element's outermost atom lies at a depth of 0.0 Å for Te and 1.7 Å for Cu", "bare_work_function_eV": 4.71}, "film": {"formula": "ScNi2", "space_group": "Fd-3m", "lattice_lengths_A": [6.838, 6.838, 6.838], "face": "(111)", "cells_in_the_ending": 1, "outer_planes_before_relaxing": "Sc, Ni₃ at 1.5 Å, Sc at 3.0 Å", "on_the_relaxed_bare_face": "each element's outermost atom lies at a depth of 0.0 Å for Sc and 1.3 Å for Ni", "note": "The lattice lengths are the unstrained crystal's, and the bare levels the strained film's.", "bare_work_function_eV": 2.68}, "fit": "4 cells of ScNi₂(111) on 6 of CuTe(001), with [1-21] along [010], in 76.4 Å² and 120 atoms; the film is strained by −0.9% and −4.8% in the plane and +2.2% along its normal", "values": {"work_of_separation_J_per_m2": 1.88, "shortest_distance_across_A": 2.42, "contact_potential_eV": -2.03}, "standard_errors": {"work_of_separation_J_per_m2": 0.05, "contact_potential_eV": 0.48, "shortest_distance_across_A": 0.04}, "definitions": {"work_of_separation_J_per_m2": "The energy to part the interface into two relaxed slabs, with the film still strained.", "shortest_distance_across_A": "The shortest distance between an atom of the substrate and one of the film.", "contact_potential_eV": "The film's work function less the substrate's, on the bare faces that join.", "standard_errors": "Rough allowances for tied endings, a field in a slab, charge in r²SCAN's bands or a semimetal's gap on the k-mesh. They aren't statistical, and leave out the method's own error."}, "search": ["the learned potential PET-MAD, with D3's dispersion, relaxed 30 placings of 3 pairs of endings, and has a work of separation of 2.08 J/m² for this one", "CuTe ends, before relaxing and in one cell of its face, in Te, Cu at 1.7 Å, Cu at 2.2 Å", "ScNi₂ ends, before relaxing and in one cell of its face, in Sc, Ni₃ at 1.5 Å, Sc at 3.0 Å"], "other_endings": ["in the same DFT with ScNi₂ ending in Sc, Ni at 0.5 Å, Sc at 1.0 Å, Ni₃ at 2.5 Å, which ranks 0.01 J/m² behind: contact potential −1.07 eV and work of separation 1.78 J/m², with a bare work function of 3.64 eV for ScNi₂ and Ni–Te nearest across (its joined cell's furthest atom, of Sc, moved 0.27 Å)", "in the same DFT with ScNi₂ ending in Ni₃, Sc at 1.5 Å, Ni at 2.0 Å, Sc at 2.5 Å, which ranks 0.31 J/m² behind: contact potential +0.14 eV and work of separation 1.47 J/m², with a bare work function of 4.86 eV for ScNi₂ and Ni–Te nearest across (its joined cell's furthest atom, of Sc, moved 0.21 Å)", "another pair of endings ties with the first, in this ranking or in the potential's alone, so its values could have come first"], "bonding": "shortest distance across 2.42 Å (Ni–Te, the film's atom first); contacts within 1.17 times their covalent radii and 0.7 Å of both atoms' shortest: Ni–Te 7.9 per nm² at 2.42–2.87 Å, Sc–Te 18.3 per nm² at 2.75–3.44 Å, Sc–Cu 3.9 per nm² at 3.30–3.49 Å", "structure": {"cell_A": [[0.0, 7.969, 0.0], [-9.585, 0.0, 0.0], [0.0, 0.0, 38.4]], "symbols": "Te Cu Cu Te Te Cu Cu Te Te Cu Cu Te Te Cu Cu Te Te Cu Cu Te Te Cu Cu Te Te Cu Cu Te Te Cu Cu Te Te Cu Cu Te Te Cu Cu Te Te Cu Cu Te Te Cu Cu Te Ni Sc Ni Ni Ni Sc Ni Sc Ni Ni Ni Sc Ni Sc Ni Ni Ni Sc Ni Sc Ni Ni Ni Sc Ni Sc Ni Ni Ni Sc Ni Sc Ni Ni Ni Sc Ni Sc Ni Ni Ni Sc Ni Sc Ni Ni Ni Sc Ni Sc Ni Ni Ni Sc Ni Sc Ni Ni Ni Sc Ni Sc Ni Ni Ni Sc Ni Sc Ni Ni Ni Sc", "substrate_atoms": 48, "positions_from_the_learned_potential_A": [[-4.79, 7.96, 7.32], [-4.79, 1.98, 8.99], [-6.38, 7.96, 9.5], [-6.39, 1.98, 11.16], [-4.75, 0.02, 14.1], [-4.51, 1.98, 15.86], [-6.06, 0.02, 16.29], [-6.42, 2.01, 17.98], [-4.79, 3.97, 7.32], [-4.79, 5.96, 8.99], [-6.38, 3.98, 9.5], [-6.39, 5.97, 11.16], [-4.67, 3.98, 14.23], [-4.52, 6.0, 15.8], [-6.11, 4.02, 16.35], [-6.46, 6.06, 17.99], [-1.6, 7.96, 7.32], [-1.6, 1.98, 8.99], [-3.19, 7.96, 9.5], [-3.2, 1.98, 11.16], [-1.83, 7.93, 14.2], [-1.94, 1.97, 15.86], [-3.25, 7.95, 16.68], [-3.04, 2.21, 19.08], [-1.6, 3.97, 7.32], [-1.6, 5.96, 8.99], [-3.19, 3.98, 9.5], [-3.2, 5.97, 11.16], [-1.7, 3.99, 14.3], [-1.87, 5.97, 15.93], [-3.33, 3.99, 16.78], [-3.01, 5.89, 18.84], [-7.99, 7.96, 7.32], [-7.99, 1.98, 8.99], [-9.58, 7.96, 9.5], [-0.0, 1.98, 11.16], [-7.91, 0.03, 14.24], [-7.93, 2.0, 15.84], [-0.13, 7.96, 16.1], [-0.14, 1.95, 17.77], [-7.99, 3.97, 7.32], [-7.99, 5.96, 8.99], [-9.58, 3.98, 9.5], [-0.0, 5.97, 11.16], [-7.89, 3.99, 14.26], [-7.91, 6.0, 15.8], [-0.03, 4.04, 16.28], [-0.02, 6.1, 17.88], [-5.55, 6.83, 31.08], [-7.95, 5.51, 30.74], [-4.36, 7.48, 29.16], [-6.75, 7.49, 29.17], [-5.56, 5.49, 29.17], [-7.95, 5.49, 27.74], [-5.56, 4.14, 27.18], [-5.56, 6.79, 26.69], [-9.15, 4.79, 25.16], [-6.75, 4.79, 25.17], [-7.95, 6.78, 25.17], [-5.54, 6.77, 23.75], [-7.92, 5.44, 23.13], [-5.56, 4.11, 22.6], [-6.76, 6.04, 21.02], [-4.36, 6.05, 21.2], [-5.66, 0.03, 21.45], [-5.32, 4.07, 19.59], [-0.76, 6.83, 31.08], [-3.16, 5.51, 30.74], [-9.15, 7.48, 29.16], [-1.96, 7.49, 29.17], [-0.76, 5.49, 29.17], [-3.16, 5.49, 27.74], [-0.77, 4.14, 27.18], [-0.76, 6.79, 26.69], [-4.36, 4.79, 25.2], [-1.96, 4.79, 25.2], [-3.16, 6.79, 25.18], [-0.79, 6.78, 23.72], [-3.16, 5.42, 23.21], [-0.76, 4.1, 22.68], [-1.91, 6.03, 21.24], [-9.13, 6.03, 21.14], [-0.69, 0.05, 21.34], [-0.7, 4.0, 19.68], [-7.95, 2.85, 31.08], [-0.76, 1.52, 30.74], [-6.76, 3.5, 29.16], [-9.15, 3.5, 29.17], [-7.95, 1.5, 29.17], [-0.76, 1.5, 27.74], [-7.95, 0.16, 27.18], [-7.95, 2.8, 26.69], [-1.97, 0.8, 25.21], [-9.15, 0.8, 25.21], [-0.76, 2.8, 25.22], [-7.94, 2.78, 23.69], [-0.76, 1.45, 23.25], [-7.98, 0.07, 22.63], [-9.13, 2.08, 21.28], [-6.77, 2.04, 21.12], [-7.93, 4.03, 21.22], [-8.24, 0.16, 19.58], [-3.16, 2.85, 31.08], [-5.55, 1.52, 30.74], [-1.96, 3.5, 29.16], [-4.36, 3.5, 29.17], [-3.16, 1.5, 29.17], [-5.56, 1.5, 27.74], [-3.16, 0.16, 27.18], [-3.16, 2.8, 26.69], [-6.76, 0.81, 25.21], [-4.36, 0.8, 25.19], [-5.56, 2.8, 25.22], [-3.17, 2.76, 23.71], [-5.59, 1.5, 23.23], [-3.18, 0.07, 22.47], [-4.4, 2.04, 21.27], [-1.9, 2.07, 21.33], [-3.15, 4.04, 21.25], [-4.81, 0.03, 19.22]], "relaxed_positions_A": [[-4.79, 7.96, 7.32], [-4.79, 1.98, 8.99], [-6.38, 7.96, 9.5], [-6.39, 1.98, 11.16], [-4.99, 0.12, 14.1], [-4.4, 1.46, 16.32], [-6.4, -0.06, 16.22], [-6.56, 1.94, 18.0], [-4.79, 3.97, 7.32], [-4.79, 5.96, 8.99], [-6.38, 3.98, 9.5], [-6.39, 5.97, 11.16], [-3.98, 4.03, 15.59], [-4.08, 6.79, 16.11], [-6.48, 3.93, 16.42], [-6.02, 6.09, 18.04], [-1.6, 7.96, 7.32], [-1.6, 1.98, 8.99], [-3.19, 7.96, 9.5], [-3.2, 1.98, 11.16], [-1.95, 7.9, 14.54], [-2.06, 2.22, 15.71], [-2.35, 8.14, 17.21], [-3.32, 2.97, 19.42], [-1.6, 3.97, 7.32], [-1.6, 5.96, 8.99], [-3.19, 3.98, 9.5], [-3.2, 5.97, 11.16], [-1.13, 4.04, 14.15], [-1.73, 5.78, 16.06], [-3.46, 5.21, 17.92], [-2.42, 6.98, 19.71], [-7.99, 7.96, 7.32], [-7.99, 1.98, 8.99], [-9.58, 7.96, 9.5], [-0.0, 1.98, 11.16], [-8.11, -0.1, 14.18], [-8.04, 1.86, 15.8], [0.08, 7.76, 16.3], [-0.4, 1.81, 17.91], [-7.99, 3.97, 7.32], [-7.99, 5.96, 8.99], [-9.58, 3.98, 9.5], [-0.0, 5.97, 11.16], [-7.73, 3.86, 14.19], [-7.87, 5.87, 15.77], [0.13, 3.81, 16.35], [0.18, 5.78, 17.96], [-5.65, 6.79, 31.46], [-8.05, 5.46, 31.13], [-4.46, 7.44, 29.55], [-6.85, 7.44, 29.55], [-5.66, 5.44, 29.55], [-8.05, 5.44, 28.12], [-5.66, 4.1, 27.57], [-5.66, 6.74, 27.07], [-9.24, 4.74, 25.56], [-6.85, 4.74, 25.56], [-8.05, 6.74, 25.56], [-5.61, 6.74, 24.09], [-8.04, 5.38, 23.55], [-5.63, 4.08, 23.0], [-6.83, 6.02, 21.55], [-4.42, 6.08, 21.56], [-5.77, 0.03, 21.63], [-6.0, 4.02, 20.0], [-0.86, 6.79, 31.46], [-3.26, 5.46, 31.13], [-9.25, 7.44, 29.55], [-2.06, 7.44, 29.55], [-0.86, 5.44, 29.55], [-3.26, 5.44, 28.12], [-0.87, 4.1, 27.57], [-0.86, 6.74, 27.07], [-4.46, 4.74, 25.6], [-2.07, 4.73, 25.6], [-3.26, 6.74, 25.58], [-0.91, 6.72, 24.11], [-3.28, 5.37, 23.64], [-0.85, 3.98, 23.08], [-1.91, 5.87, 21.8], [-9.18, 6.03, 21.58], [-0.84, 0.03, 21.51], [-0.62, 3.94, 19.99], [-8.05, 2.8, 31.46], [-0.86, 1.48, 31.13], [-6.86, 3.45, 29.55], [-9.25, 3.45, 29.55], [-8.05, 1.46, 29.55], [-0.86, 1.46, 28.12], [-8.05, 0.11, 27.57], [-8.05, 2.76, 27.07], [-2.06, 0.75, 25.57], [-9.24, 0.75, 25.56], [-0.86, 2.74, 25.55], [-8.01, 2.71, 24.1], [-0.88, 1.34, 23.53], [-8.08, 0.03, 22.96], [-9.23, 2.02, 21.59], [-6.92, 2.01, 21.56], [-8.07, 4.0, 21.62], [-8.27, 0.03, 19.8], [-3.26, 2.8, 31.46], [-5.65, 1.48, 31.13], [-2.06, 3.45, 29.55], [-4.46, 3.45, 29.55], [-3.26, 1.46, 29.55], [-5.66, 1.46, 28.12], [-3.26, 0.11, 27.57], [-3.26, 2.76, 27.07], [-6.85, 0.75, 25.56], [-4.45, 0.76, 25.56], [-5.65, 2.75, 25.57], [-3.27, 2.67, 24.09], [-5.64, 1.41, 23.55], [-3.27, 0.04, 22.7], [-4.54, 2.09, 21.55], [-2.03, 2.09, 21.58], [-3.29, 4.03, 21.73], [-4.78, 0.38, 19.42]], "largest_force_eV_per_A": 0.05}, "notes_on_the_results": {"warnings": ["The joined cell has rearranged, moving an atom of Te in CuTe by 2.0 Å and an atom of Sc in ScNi₂ by 1.7 Å, and another search could end elsewhere.", "The crystals have begun to react or mix, and the values include that. These atoms have lost at least half of their shortest bonds to their own crystal, and are bonded to the other: 2 Te of CuTe (from Cu to Ni).", "In the joined cell, through much of the slab of CuTe, some distances between neighbours have changed by about 0.5 Å beyond any strain, so it may no longer have the structure that is named."]}, "run_times": ["structure search with the learned potential PET-MAD and D3 (120 atoms): 169 s on 16 vCPUs (Intel Xeon).", "r²SCAN+rVV10 relaxation of a slab in our DFT code, 8 runs (48 to 120 atoms): 42 to 1,682 s each on 16 vCPUs (Intel Xeon).", "r²SCAN+rVV10 single point of a slab in our DFT code, 7 runs (48 to 120 atoms): 61 to 813 s each on 16 vCPUs (Intel Xeon)."]}